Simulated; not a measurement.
{"formula": "CrFeNi6", "space_group": "P4/mmm", "property": "relaxed structure and formation energy", "method": {"name": "r²SCAN", "program": "dft", "known_error": "On magnetic metals in our tests, it missed measured formation enthalpies by 0.08 eV per atom and volumes by 2% on average. Its competing phases and elements may have used any of our builds. Put on one zero, their energies agreed within 0.13 meV per atom in nine of ten, but about one magnetic run in fifty ended in another state."}, "notes": ["A learned potential took the relaxation's first steps, and DFT finished it. No distortion of lower symmetry was looked for, except any that an order of spins or orbitals brings, so the crystal may be unstable against one.", "The hull is built from a list of measured and predicted phases of these elements, in the same method. Most of those were relaxed by a learned potential and then loosely by DFT, which in a few left the potential's cell as it was.", "In our tests the cohesive energies of 22 transition metals missed by 0.4 eV per atom on average, and a compound carries its elements' errors in proportion.", "The states at the Fermi level are averaged over about 0.1 eV.", "A label such as Ni1 counts that element's sites, in the structure's order.", "The formation energy is relative to antiferromagnetic bcc Cr, ferromagnetic bcc Fe and ferromagnetic fcc Ni.", "Our list of phases has no other structure of this formula, so none was compared.", "r²SCAN puts the magnetic metals Cr, Fe and Co too low in energy beside many of their compounds, so one that has been made can seem unstable, most of all where that element is among its competing phases. In our tests, the formation energies of CoSb, Co₂P, Zr₂Co, HfCo₂, FeGe, FeSi and Cr₃Si lay about 0.1 to 0.2 eV per atom above measured ones, but those of Pt's alloys with Cr or Fe (CrPt₃, FePt, FePt₃ and Fe₃Pt) lay about as far below.", "r²SCAN can give a metal moments that are too large, or that the real one lacks, and can choose the wrong order."], "values": {"formation_energy_eV_per_atom": -0.046, "energy_above_hull_meV_per_atom": 21, "cohesive_energy_eV_per_atom": 4.55, "band_gap_eV": 0.0, "states_at_fermi_level_per_eV_per_atom": 0.81, "unenhanced_sommerfeld_coefficient_mJ_per_K2_per_mol_of_atoms": 1.9, "density_g_per_cm3": 8.69, "volume_Å3_per_atom": 10.99, "magnetic_order": "ferromagnetic", "kind_of_order_is_decided_in_this_method": true, "net_moment_μB_per_formula_unit": 9.68, "dimensions_of_bonding": 3, "is_polar": false, "nearest_neighbours_Å": {"Ni–Ni": 2.47, "Fe–Ni": 2.48, "Cr–Ni": 2.5}, "neighbours": {"Cr": "12 Ni (4 at 2.50 and 8 at 2.51 Å) [cuboctahedron]", "Fe": "12 Ni (8 at 2.48 and 4 at 2.50 Å) [cuboctahedron]", "Ni1": "8 Ni at 2.49 Å, 2 Cr at 2.50 Å and 2 Fe at 2.50 Å [cuboctahedron]", "Ni2": "8 Ni (2 at 2.47, 4 at 2.49 and 2 at 2.52 Å), 2 Fe at 2.48 Å and 2 Cr at 2.51 Å [cuboctahedron]"}, "shortest_distances_of_other_pairs_Å": {"Cr–Cr": 3.52, "Fe–Fe": 3.52, "Cr–Fe": 3.53}, "lowest_mixture_of_other_formulas": [{"formula": "FeNi8", "space_group": "I4/mmm", "share_of_atoms": 0.675, "formation_energy_eV_per_atom": -0.06, "structure_is_from": "Alexandria"}, {"formula": "FeNi3", "space_group": "Pm-3m", "share_of_atoms": 0.2, "formation_energy_eV_per_atom": -0.13, "structure_is_from": "the Materials Project"}, {"formula": "Cr", "share_of_atoms": 0.125}], "energy_above_that_mixture_meV_per_atom": 21}, "structure": {"cell": {"a": 4.994, "c": 3.523}, "sites": [["Cr", "1a", 0, 0, 0], ["Fe", "1c", 0.5, 0.5, 0], ["Ni", "2f", 0, 0.5, 0], ["Ni", "4k", 0.2528, 0.2528, 0.5]], "relaxed_in": "r²SCAN", "before_relaxation": {"source": "a calculated one from the Alexandria database", "space_group": "P4/mmm", "cell": {"a": 5.025, "c": 3.532}, "sites": [["Cr", "1a", 0, 0, 0], ["Fe", "1c", 0.5, 0.5, 0], ["Ni", "2f", 0, 0.5, 0], ["Ni", "4k", 0.2499, 0.2499, 0.5]]}}, "run_times": {"relaxation_and_ground_state": ["The learned potential PET-OMat, first guess at the structure, which DFT may not use (8 atoms): 10 s on 4 vCPUs (Intel Xeon).", "r²SCAN single point, 10 runs: from 11 s (8 atoms, 175 k-points, spin-polarised) to 70 s (16 atoms, 256 k-points, spin-polarised, light settings) on 4 vCPUs (Intel Xeon), summing to 4.9 min.", "r²SCAN single point, 7 runs (spin-polarised, light settings): from 25 s (16 atoms, 256 k-points) to 92 s (32 atoms, 128 k-points) on 16 vCPUs (Intel Xeon), summing to 6.2 min.", "r²SCAN relaxation, 2 runs (8 atoms, 432 k-points, spin-polarised): 16 s (5 steps) and 22 s (6 steps) on 16 vCPUs (Intel Xeon).", "r²SCAN single point with band energies (8 atoms, 980 k-points, bands at 249 k-points, spin-polarised): 36 s on 16 vCPUs (Intel Xeon).", "Together these used 2.3 vCPU-hours."]}}